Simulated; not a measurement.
{"formula": "Ti5Si", "space_group": "R32", "property": "plasma frequency and Fermi velocity", "method": {"name": "r²SCAN", "program": "The DFT code and BoltzTraP2 26.3.1", "known_error": "In our tests on 28 metals, its plasma frequencies missed the measured ones by 13% in the median and were mostly too high, most of all in the magnets Fe and FeSn, at 1.7 and 2.6 times the measured."}, "notes": ["BoltzTraP2 interpolated the bands from 231 irreducible k-points. The sums over the Fermi surface are at 300 K, without spin–orbit coupling. The plasma frequency is Drude's, unscreened. All electrons are taken to have one mean free path λ, which isn't calculated. Correlations that make electrons heavier are left out."], "values": {"plasma_frequency_eV": 2.6, "rms_fermi_velocity_1e5_m_per_s": 2.42, "resistivity_times_mean_free_path_1e-16_ohm_m2": 18.6, "lowest_plasma_frequency_eV": 2.19, "highest_plasma_frequency_eV": 2.78, "resistivity_times_mean_free_path_along_best_axis_1e-16_ohm_m2": 16.7, "resistivity_times_mean_free_path_along_worst_axis_1e-16_ohm_m2": 24.1}, "structure": {"cell": {"a": 5.033, "c": 13.266}, "sites": [["Ti", "6c", 0, 0, 0.1511], ["Ti", "9d", 0.6038, 0, 0], ["Si", "3b", 0, 0, 0.5]], "relaxed_in": "r²SCAN", "starting_structure": "a calculated one from the Materials Project"}, "ground_state": {"method": "r²SCAN", "program": "dft", "energy_above_hull_meV_per_atom": 53, "magnetic_order": "none"}, "notes_on_the_results": {"notes": ["The plasma frequency is 2.78 eV in the ab plane and 2.19 along c, with a root mean square of 2.60.", "The resistivity times λ is 16.7 × 10⁻¹⁶ Ω m² in the ab plane and 24.1 along c, with a harmonic mean of 18.6."]}, "run_times": {"this_property": ["r²SCAN single point with band energies, 3 runs (6 atoms, 448 k-points): from 11 s (bands at 231 k-points) to 23 s (bands at 320 k-points) on 4 vCPUs (AMD EPYC), summing to 47 s.", "BoltzTraP2, band interpolation and Boltzmann transport, 2 runs (6 atoms, 4 bands): 3 s (85 irreducible k-points) and 4 s (231 irreducible k-points) on 4 vCPUs (AMD EPYC).", "Together these used 3.6 vCPU-minutes."]}}